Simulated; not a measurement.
{"formula": "Sr3Pt2Ge2", "space_group": "Immm", "property": "optical response and colour of a metal", "method": {"name": "r²SCAN", "program": "dft", "known_error": "In our tests on 21 metals, its reflectance near 633 nm missed the measured one by 4 percentage points in the median, but by 19 to 28 in copper, TiN and AuAl₂, and in an earlier test by 38 in VN."}, "notes": ["The spectrum is that of independent particles, without local fields or spin–orbit coupling. The free electrons' damping isn't calculated, but taken as 0.1 eV. The transitions between bands are smeared by 0.1 eV, and their lifetimes, which would smooth peaks and dips, are left out.", "The lowest plasmon is taken as the first energy at which ε₁ rises through zero with an ε₂ under 2, or under 5 if that zero is sharp. The strongest peak of energy loss can lie far higher. Over 8 eV ε₁ often grazes zero, so the plasmon can be many eV wide, and another zero could have counted. Its energy hasn't been tested against measurement."], "structure": {"cell": {"a": 4.363, "b": 4.67, "c": 18.225}, "sites": [["Sr", "2a", 0, 0, 0], ["Sr", "4j", 0.5, 0, 0.1878], ["Pt", "4j", 0.5, 0, 0.3676], ["Ge", "4i", 0, 0, 0.4305]], "relaxed_in": "r²SCAN", "starting_structure": "a calculated one from the Alexandria database"}, "values": {"unscreened_plasma_energy_of_free_electrons_eV": 2.8, "least_unscreened_plasma_energy_over_polarisations_eV": 1.68, "polarisation_of_plasmon_and_onset": "along a", "lowest_plasmon_eV": 11.75, "interband_onset_eV": null, "reflectance_percent": {"450 nm": 51, "550 nm": 53, "633 nm": 51, "650 nm": 50}, "permittivity_at_633_nm": {"ε1": -0.18, "ε2": 13}, "dip_in_reflectance": {"wavelength_nm": 740, "reflectance_percent": 49}, "interband_ε2": {"0.5 eV": 52, "0.75 eV": 37, "1 eV": 28, "1.25 eV": 26, "1.5 eV": 16, "2 eV": 14, "3 eV": 7.6, "5 eV": 5.0}, "plasmonic_quality_−ε1/ε2_at_633_nm": 0.01, "colour_CIELAB": {"L*": 78, "a*": -3, "b*": 1, "C*": 3}, "sunlight_absorbed_by_an_opaque_piece_percent": 47, "daylight_through_a_10_nm_film_percent": 33, "width_of_hyperbolic_range_eV": 0.32, "absorption_of_a_small_sphere_in_water_um2_per_um3": {"400 to 700 nm": 22, "700 to 1350 nm": 5.9}, "mean_interband_ε2_from_800_to_2500_nm": 30}, "ground_state": {"method": "r²SCAN", "program": "dft", "energy_above_hull_meV_per_atom": 86, "magnetic_order": "none"}, "notes_on_the_results": {"notes": ["A reflectance is a flat surface's at normal incidence, and the colour is that of its mirror reflection in daylight. They and ε are means over polarisations. The film is free-standing, and the sunlight is AM1.5G. The sphere is far smaller than the wavelength, and a value for a range is a mean over photon energy. The dip is the lowest clear local minimum from 390 to 750 nm, and its place is only rough.", "The crystal is so anisotropic that the film is calculated from the whole tensor of ε, and not from its mean. The film's value is the daylight that passes through flat grains which are much wider than the wavelength, averaged over all their orientations, for unpolarised light that falls face on. A single crystal 10 nm thick would pass 25 to 40%, depending on its orientation. A film whose grains are far smaller than its thickness would pass 33%, by Bruggeman's effective medium. We haven't tested either model of the grains against a measured film, and grains of a size between them can give a value outside both.", "The free electrons' plasma energy is 2.80 eV (3.9 along a, 1.7 along b and 2.4 along c). The plasmon is given for light polarised along a, where the crystal conducts best. That polarisation's ε₁ first rises through zero at 5.83 eV, but with an ε₂ of 3.3 that is too damped to count as a plasmon. With such a loss a zero counts only if its width is under a fifth of its energy, and this one's width is 3.71 eV. The lowest zero that is sharp, or has little loss, is the plasmon at 11.75 eV.", "For light polarised along a, the ε₂ of the transitions between bands is already over 1 at 0.3 eV, the lowest energy that is looked at, so no onset is given. A clear window, in which it stays under 1 just above the plasmon, is looked for only where the plasmon lies under 5 eV.", "At 633 nm, by axis, ε is −12 + 15i along a, 9.9 + 7.4i along b and 2.0 + 18i along c. Depending on the polarisation, it reflects 69% along a, 33% along b and 50% along c, a contrast of 36 points.", "The absorption of a small sphere of it in water has no strong, clear peak between 0.5 and 5 eV, but rises to 72 μm² per μm³ by 5 eV. The sphere's plasmon needs ε₁ near −3.5 and a small ε₂.", "From 2.24 eV to 2.56 eV the crystal is hyperbolic: ε₁ is negative for one polarisation and positive for another, and in both larger in size than ε₂. The loss matters least at 2.44 eV, where ε is −10 + 8.1i along a, 11 + 7.2i along b and −6.0 + 10i along c. Its lower end is set by the negative ε₁, and just beyond it ε is −12 + 12i along a. Its upper end is set by the positive ε₁, and just beyond it ε is 11 + 11i along b."]}, "run_times": {"this_property": ["r²SCAN single point with independent-particle optics (7 atoms, 320 k-points, 160-point k-mesh for the optics, 125 bands, k·p interpolation between the k-points): 87 s on 4 vCPUs (AMD EPYC)."]}}